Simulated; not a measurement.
{"formula": "BaAg4Te3", "space_group": "P4/mmm", "property": "lattice thermal conductivity", "of": {"temperature_K": 300}, "method": {"name": "the phonons' Boltzmann equation with three-phonon, four-phonon and isotope scattering, and wave-like tunnelling between branches, on forces from r²SCAN+rVV10", "program": "The DFT code, phono3py 4.13 and FourPhonon 1.3, with our own scripts for the force constants", "known_error": "In our tests near 300 K, some in PBEsol, crystals that were too anharmonic for this method or had imaginary modes came out at 0.3 to 4 times the measured value."}, "notes": ["The crystal is taken as perfectly ordered, and any mixing of its elements on one kind of site, as in a solid solution, would usually lower the conductivity, and greatly if their masses differ widely.", "An element's sites are numbered in the order in which the structure lists them.", "Wavevectors q are in the reciprocal axes of the conventional cell.", "The values leave out spin–orbit coupling.", "The remaining notes are on the crystal's structure and ground state.", "r²SCAN+rVV10 puts Cu's and Ag's filled d levels too high, so such a compound's gap is typically 0.6 to 1.1 eV too narrow, and can close.", "With spin–orbit coupling a gap in r²SCAN+rVV10 is usually too narrow, so it needn't be nearer the real one than the gap without."], "caution": "Some of these results are doubtful; see the notes after them.", "structure": {"cell": {"a": 4.399, "c": 11.216}, "sites": [["Ag", "4i", 0, 0.5, 0.3331], ["Ba", "1a", 0, 0, 0], ["Te", "1b", 0, 0, 0.5], ["Te", "2h", 0.5, 0.5, 0.1671]], "relaxed_in": "r²SCAN+rVV10", "starting_structure": "a calculated one from the Alexandria database"}, "values": {"conductivity_W_per_m_K": null}, "ground_state": {"method": "r²SCAN+rVV10", "program": "dft", "energy_above_hull_meV_per_atom": 47, "magnetic_order": "none"}, "notes_on_the_results": {"notes": ["The conductivity isn't settled, since in displacements as large as thermal motion's at 300 K the cubic forces are 33.1% of the harmonic ones, and we trust force constants of the lattice at rest only up to 30%. The fitted force constants give no imaginary phonon.", "Its phonons' widths are on average 60.0% of their frequencies, counting none as over 100%, where we trust this perturbation theory only up to 8%. The solution itself came to 0.23 W/(m K), as a mean over directions. That and the figures below may be far off, and count as no values. In our tests, crystals that were too anharmonic mostly came out at 0.4 to 0.9 times their measured conductivities, but CuI at 4 times. The force constants were fitted to the forces in 90 randomly displaced supercells, with Born charges found by perturbation theory with r²SCAN.", "By direction, the solution came to 0.22 W/(m K) in the plane of a and b, and 0.26 along c.", "The heat capacity is 1.51 MJ/(m³ K). In displacements as large as classical thermal motion's, the cubic forces are 33% of the harmonic ones. The strongest bonds set that figure, which says little of a loosely held atom. Over all the modes, most of which carry little heat, the phonons' widths are on average 60.0% of their frequencies. Four-phonon collisions make 40% of the scattering of those that carry the heat.", "Half of the heat is carried by phonons below 77 cm⁻¹, and nine tenths below 116, in a spectrum that reaches 146. Half is carried by free paths of over 0.17 nm, in modes that hold 10% of the heat capacity. Half is carried by phonons that are faster than 0.96 km/s, and half by those that live longer than 0.18 ps. These medians follow whichever modes still carry the heat, so more scattering can raise them.", "By frequency, in steps of 20 cm⁻¹ from zero, the shares of the heat are 17, 15, 9, 10, 20, 21 and 7%. By branch, counted from the lowest at each wavevector, the first 6 carry 6, 13, 4, 2, 4 and 3%, and the other 18 together 68%.", "These are the 8 modes with the largest shares of the heat on this mesh of 1,125 wavevectors, each with its number of equivalent wavevectors, its frequency, speed and lifetime, and their joint share: branch 2 at q = (1/15, 0, 0), ×4, 6 cm⁻¹, 1.1 km/s, 4.4 ps, 2.0%; branch 2 at q = (1/15, 1/15, 0), ×4, 11 cm⁻¹, 1.4 km/s, 3.0 ps, 1.8%; branch 5 at q = (0, 0, 1/5), ×2, 20 cm⁻¹, 3.2 km/s, 0.49 ps, 1.1%; branch 7 at q = (0, 0, 2/5), ×2, 38 cm⁻¹, 2.7 km/s, 1.0 ps, 1.0%; branch 8 at q = (0, 0, 2/5), ×2, 56 cm⁻¹, 2.3 km/s, 1.3 ps, 0.8%; branch 7 at q = (1/15, 0, 2/5), ×8, 39 cm⁻¹, 2.4 km/s, 0.28 ps, 0.8%; branch 2 at q = (1/15, 0, 1/5), ×8, 11 cm⁻¹, 1.1 km/s, 0.92 ps, 0.7%; branch 2 at q = (1/15, 1/15, 1/5), ×8, 12 cm⁻¹, 1.1 km/s, 0.90 ps, 0.7%. The modes nearest Γ also stand for the longer waves that the mesh misses, so their shares, and those of the lowest frequencies, depend on the mesh. The four-phonon rates are sampled at random, so the lifetime and share of a mode that is scattered mostly that way can be far off.", "It would be 14% higher without four-phonon scattering, the same with one isotope of each element, and the same by relaxation times. Tunnelling between modes gives 86% of it, or 0.20 W/(m K), which is left out of the shares of the heat above. In grains of 100 nm, whose walls scatter every phonon, it is 0.23 W/(m K), or 100% as much. That includes 0.20 W/(m K) of tunnelling, which was calculated again with the walls' scattering added to the modes' widths. Of the heat in those grains, tunnelling aside, half is carried below 78 cm⁻¹ and nine tenths below 116, and the lowest three branches carry 22%. With tunnelling, the conductivity within such a grain is 0.22 W/(m K) along a, 0.22 along b and 0.26 along c. Tunnelling isn't calculated again for the mean values without four-phonon scattering and with one isotope of each element, but is held at 0.20 W/(m K).", "By the fitted force constants, the lowest optical mode at Γ is 18 cm⁻¹, moving the atoms mostly perpendicular to c, with 53% of its kinetic energy on Ag, 34% on Te (19% on Te1 and 16% on Te2) and 12% on Ba; and the lowest mode of the waves that double the cell, at X, is 8 cm⁻¹, moving the atoms mostly perpendicular to c, with 67% of its kinetic energy on Ag and 33% on Te (33% on Te1). Under 40 cm⁻¹ the fit can be off by tens of cm⁻¹, and can hide a weak instability. A mode can be low because its atoms are heavy, so these shares needn't show which atom is held most loosely.", "At 300 K its phonons are strongly damped. Heat then also shifts their frequencies, which is left out, and can change the value by a third or more.", "A separate calculation of its harmonic spectrum, by frozen waves, found no imaginary mode at its own wavevectors."]}, "run_times": {"this_property": ["Drawing of randomly displaced supercells: 1 s on 4 vCPUs (AMD EPYC).", "r²SCAN+rVV10 single point, 94 runs: from 7 s (32 atoms, 2×2×2 k-mesh) to 31 s (40 atoms, 18 k-points) on 16 vCPUs (AMD EPYC), summing to 20 min.", "r²SCAN DFPT permittivity and Born charges with their ground state (8 atoms, 196 k-points, further k-points of its own for the field's response): 2.1 min on 4 vCPUs (AMD EPYC 9R45).", "phono3py and FourPhonon, phonon Boltzmann transport with three-phonon scattering and randomly sampled four-phonon processes, after a fit of force constants to given forces (8 atoms, 1,125 three-phonon q-points): 2.0 min on 16 vCPUs (AMD EPYC).", "Together these used 6.1 vCPU-hours."]}}